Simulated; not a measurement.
{"formula": "BaSn(AsO4)2", "space_group": "C2/m", "property": "orbital make-up of the electronic states", "method": {"name": "r²SCAN, with Löwdin's projections of the states", "program": "our DFT code", "known_error": "In our tests on 61 crystals, our DFT code and VASP agreed within 0.05 eV on a centre and 1 point on a share nine times in ten, but another choice of orbitals often changes a share by 10 to 60% of itself, and typically moves a centre by 0.1 eV, or by 0.3 for an early metal's d and 0.7 for a metal's p."}, "notes": ["Our DFT code projects the states on free atoms' orbitals, made orthogonal by Löwdin's method, and our own script averages over energy, so counts and shares are approximate.", "A shell's centre is the mean energy of the middle 80% of its filled states, over all its element's atoms, and its marks are the means around their 10% and 90% points. Its count includes its share of the bonds, so a formally empty shell has one too.", "What a shell has below the lowest energy that is counted, as in the 2s bands of N, O and F, is left out, so its count can be short.", "Energies are from the valence-band top, and states are counted down to −12 eV, or −17 for Ba 5p, Sn 5s and As 4s. A shell may have gaps between its marks, so its centre is a mean and needn't be a level. Weight in a distant band can pull a mark far out, and the centre too.", "The shares of the highest filled and the lowest empty state are means over any states that are degenerate with them. Those within 0.3 eV can differ, since a flatter band nearby can outweigh that state.", "The rest of the states lies in shells that aren't named, such as most elements' outer s, or in no orbital, as between the atoms. At the lowest empty state it is so large that the named shells are a poor description. Most metals' empty p shells aren't projected on, so their neighbours' counts and shares take in part of that weight.", "The empty d shell of Ba is projected on for the shares, and not for the counts.", "The d shell of Ba is wide enough to take in part of the neighbours' states, so its weight in the filled states can be too high.", "These states are calculated without spin–orbit coupling, which would split Ba 5p and Sn 5p.", "The remaining notes are on the crystal's structure and ground state.", "The gap in r²SCAN is typically 20 to 30% too narrow, by our tests."], "values": {"filled_shells": {"Ba 5p": {"electrons_per_atom": 5.9, "centre_eV": -10.05, "lower_mark_eV": -10.1, "upper_mark_eV": -9.2}, "Sn 5s": {"electrons_per_atom": 0.6, "centre_eV": -7.21, "lower_mark_eV": -9.3, "upper_mark_eV": -3.3}, "Sn 5p": {"electrons_per_atom": 0.9, "centre_eV": -4.7, "lower_mark_eV": -8.0, "upper_mark_eV": -2.2}, "As 4s": {"electrons_per_atom": 0.5, "centre_eV": -8.24, "lower_mark_eV": -9.5, "upper_mark_eV": -5.8}, "As 4p": {"electrons_per_atom": 1.2, "centre_eV": -4.37, "lower_mark_eV": -6.1, "upper_mark_eV": -2.3}, "O 2p": {"electrons_per_atom": 5.0, "centre_eV": -2.13, "lower_mark_eV": -6.0, "upper_mark_eV": -0.4}}, "shares_within_0.3_eV_of_the_valence_band_top_percent": {"O 2p": 98, "the rest": 1}, "shares_within_0.3_eV_of_the_conduction_band_bottom_percent": {"O 2p": 23, "Sn 5s": 22, "As 4s": 15, "As 4p": 1, "the rest": 39}, "shares_of_the_highest_filled_state_percent": {"O 2p": 99, "the rest": 1}, "shares_of_the_lowest_empty_state_percent": {"Sn 5s": 20, "O 2p": 20, "As 4s": 14, "As 4p": 1, "the rest": 45}}, "structure": {"cell": {"a": 8.316, "b": 5.51, "c": 7.994, "beta": 94.67}, "sites": [["Ba", "2a", 0, 0, 0], ["Sn", "2c", 0, 0, 0.5], ["As", "4i", 0.3735, 0, 0.7067], ["O", "4i", 0.2425, 0, 0.5352], ["O", "4i", 0.3092, 0, 0.8977], ["O", "8j", 0.0078, 0.249, 0.3077]], "relaxed_in": "r²SCAN", "starting_structure": "a calculated one, made by putting other elements into a structure from the Materials Project or the Crystallography Open Database and relaxing it with the learned potential PET-OMat"}, "ground_state": {"method": "r²SCAN", "program": "our DFT code", "energy_above_hull_meV_per_atom": 0, "magnetic_order": "none"}, "notes_on_the_results": {"notes": ["The highest energy at which Ba 5p holds most of the states is −9.94 eV, and the next band begins 0.20 eV above that."]}, "run_times": {"this_property": ["Our DFT code, r²SCAN single point with density of states, 2 runs (12 atoms, 144 k-points, 1,008-point k-mesh for the density of states): 20 s each on 16 vCPUs (AMD EPYC).", "Of these, the runs added for the analysis of the shells (methods run: r²SCAN) used 5.3 vCPU-minutes.", "Of these, the runs added for the analysis of the band edges (methods run: r²SCAN) used 5.3 vCPU-minutes.", "A calculation may also rest on runs that weren't added for it."]}}